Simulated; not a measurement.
{"formula": "BaPt2As2", "space_group": "C2/m", "property": "optical response and colour of a metal", "method": {"name": "r²SCAN", "program": "dft", "known_error": "In our tests on 21 metals, its reflectance near 633 nm missed the measured one by 4 percentage points in the median, but by 19 to 28 in copper, TiN and AuAl₂, and in an earlier test by 38 in VN."}, "notes": ["The spectrum is that of independent particles, without local fields or spin–orbit coupling. The free electrons' damping isn't calculated, but taken as 0.1 eV. The transitions between bands are smeared by 0.1 eV, and their lifetimes, which would smooth peaks and dips, are left out.", "A reflectance is a flat surface's at normal incidence, and the colour is that of its mirror reflection in daylight. They and ε are means over polarisations. The film is free-standing and has that mean ε, and the sunlight is AM1.5G. The sphere is far smaller than the wavelength, and a value for a range is a mean over photon energy."], "caution": "Some of these results are doubtful; see the notes after them.", "values": {"unscreened_plasma_energy_of_free_electrons_eV": null, "polarisation_of_plasmon_and_onset": "none, as they are those of the mean ε", "lowest_plasmon_eV": null, "interband_onset_eV": 0.35, "reflectance_percent": {"450 nm": 42, "550 nm": 41, "633 nm": 43, "650 nm": 44}, "permittivity_at_633_nm": {"ε1": 6.0, "ε2": 16}, "interband_ε2": {"0.5 eV": 4.6, "0.75 eV": 10, "1 eV": 11, "1.25 eV": 16, "1.5 eV": 21, "2 eV": 16, "3 eV": 13, "5 eV": 6.5}, "colour_CIELAB": {"L*": 71, "a*": 1, "b*": -1, "C*": 1}, "sunlight_absorbed_by_an_opaque_piece_percent": 56, "daylight_through_a_10_nm_film_percent": 29, "width_of_hyperbolic_range_eV": 0.0, "absorption_of_a_small_sphere_in_water_um2_per_um3": {"400 to 700 nm": 10, "700 to 1350 nm": 3.1}, "mean_interband_ε2_from_800_to_2500_nm": 13}, "structure": {"cell": {"a": 11.379, "b": 4.737, "c": 4.71, "beta": 107.51}, "sites": [["Ba", "2a", 0, 0, 0], ["Pt", "4i", 0.2368, 0, 0.6565], ["As", "4i", 0.315, 0, 0.2145]], "relaxed_in": "r²SCAN", "starting_structure": "a guess, made by putting other elements into another crystal's structure, and relaxing or resizing it with learned potentials"}, "ground_state": {"method": "r²SCAN", "program": "dft", "energy_above_hull_meV_per_atom": 59, "magnetic_order": "none"}, "notes_on_the_results": {"notes": ["In this method it is a semimetal, whose few free carriers depend on how the Fermi level is smeared. Their plasma energy comes out about 0.6 eV (0.8 along c, 0.5 along b and 0.4 perpendicular to the bc plane), which is too rough to count as a value, and the plasmon gets none either.", "Up to 8 eV, the mean ε₂ of the transitions between bands has a local peak of 22 at 1.6 eV. It first reaches 1 at 0.35 eV.", "At 633 nm, by axis, ε is 0.94 + 21i at 6° from c, 6.3 + 5.0i nearly perpendicular to the bc plane and 11 + 23i along b. Depending on the polarisation, the reflectance runs from 22 to 55%, a contrast of 32 points by the unrounded values.", "The absorption of a small sphere of it in water has no strong, clear peak between 0.5 and 5 eV, but rises to 55 μm² per μm³ by 5 eV. The sphere's plasmon needs ε₁ near −3.5 and a small ε₂.", "From 2.99 eV to 7.55 eV, ε₁ is negative for one polarisation and positive for another. But to count as hyperbolic it has to be larger in size than ε₂ in both, and no such range is 0.05 eV wide. Within that stretch it comes nearest at 6.93 eV, where ε is −2.3 + 5.0i along b and 2.7 + 5.9i perpendicular to the bc plane.", "The remaining notes are on the crystal's structure and ground state.", "The ground state's bands, in r²SCAN, touch or overlap only slightly, and that functional can close a real gap."]}, "run_times": {"this_property": ["r²SCAN single point with independent-particle optics (5 atoms, 540 k-points, 88 bands, k·p interpolation between the k-points): 60 s on 4 vCPUs (AMD EPYC)."]}}